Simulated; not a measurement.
{"formula": "CaPd", "space_group": "Pm-3m", "property": "surface energy and work function", "of": {"face": "(1 1 1)", "terminations": ["Pd, with Ca at 1.01 Å beneath it as cut", "Ca, with Pd at 1.01 Å beneath it as cut"]}, "method": {"name": "r²SCAN on a slab", "program": "dft", "known_error": "In our r²SCAN tests, work functions were 0.2 eV too low on average and up to 0.7 (37 faces of 16 crystals), and five elements' mean surface energies within 21% of measurement; compounds' are untested."}, "notes": ["The surface stress is rough: in our test on one face of a metal, it went from 0.8 to 1.9 N/m with the mesh and the thickness.", "The cut breaks 28.2 Ca–Pd (3.03 Å), 14.1 Ca–Ca (3.50 Å) and 14.1 Pd–Pd (3.50 Å) bonds per nm², for the two new faces together.", "The slab's two sides differ, so its energy and stress are their means, and any pair of numbers is in the order of the terminations.", "The slab is bare and stoichiometric. A learned potential (PET-OMat) chose its cut and starting positions, from which r²SCAN relaxed it, with its middle held. A reconstruction may have been missed, and no other thickness was tried.", "The remaining notes are on the crystal's structure and ground state.", "A real form can lie above another if it is made at high pressure or temperature. DFT can also misrank two forms, as r²SCAN puts rutile above anatase, and hcp Co above bcc."], "structure": {"cell": {"a": 3.504}, "sites": [["Ca", "1a", 0, 0, 0], ["Pd", "1b", 0.5, 0.5, 0.5]], "relaxed_in": "r²SCAN", "starting_structure": "a calculated one from the Materials Project", "slab": {"atoms": 16, "thickness_A": 16.2, "surface_cell": {"a": 4.96, "b": 4.96, "gamma": 60.0}}}, "values": {"mean_surface_energy_J_per_m2": 0.97, "work_function_eV": [3.7, 2.42], "mean_tensile_surface_stress_averaged_over_directions_N_per_m": 1.3, "outer_atoms_move_out_from_slab_middle_A": [{"Pd": -0.49}, {"Ca": 0.02}]}, "ground_state": {"method": "r²SCAN", "program": "dft", "energy_above_hull_meV_per_atom": 11, "magnetic_order": "none"}, "notes_on_the_results": {"notes": ["Another cut of this face gives 0.9 J/m².", "Another cut of this face gives 0.98 J/m².", "The remaining notes are on the crystal's structure and ground state.", "The crystal lies 11 meV per atom above another structure of this formula, one built by analogy with a form of EuPd, in space group Cmcm."]}, "run_times": {"this_property": ["The learned potential PET-OMat, first guess at the structure, which DFT may not use (2 atoms): 9 s on 4 vCPUs (Intel Xeon).", "The learned potential PET-OMat, screening and relaxations of candidate slabs, 3 runs (at most 112 atoms): from 17 s (1 face) to 43 s (7 faces) on 16 vCPUs (Intel Xeon), summing to 83 s.", "r²SCAN relaxation in a fixed cell (12 atoms, 88 k-points, cell with vacuum, 4 steps): 29 s on 4 vCPUs (Intel Xeon 6975P-C).", "r²SCAN relaxation in a fixed cell (32 atoms, 40 k-points, cell with vacuum, 4 steps): 45 s on 16 vCPUs (AMD EPYC).", "r²SCAN single point, 4 runs: from 13 s (2 atoms, 4,752 k-points) to 2.3 min (32 atoms, 77 k-points, cell with vacuum) on 4 vCPUs, summing to 3.6 min.", "r²SCAN relaxation in a fixed cell (8 atoms, 121 k-points, cell with vacuum, 4 steps): 23 s on 4 vCPUs (AMD EPYC).", "r²SCAN relaxation in a fixed cell, 4 runs (cell with vacuum): from 10 s (16 atoms, 64 k-points, 4 steps) to 50 s (32 atoms, 40 k-points, 4 steps) on 16 vCPUs (AMD EPYC), summing to 98 s.", "r²SCAN single point, 6 runs: from 10 s (2 atoms, 3,993 k-points) to 33 s (8 atoms, 256 k-points, cell with vacuum) on 4 vCPUs (AMD EPYC), summing to 2.1 min.", "r²SCAN single point, 3 runs (cell with vacuum): from 14 s (16 atoms, 121 k-points) to 48 s (32 atoms, 77 k-points) on 16 vCPUs (AMD EPYC), summing to 85 s.", "Together these used 1.8 vCPU-hours.", "These runs were for 7 cuts of its faces together."]}}